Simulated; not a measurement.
{"formula": "Rb2KFeF6", "space_group": "Fm-3m", "property": "electric field gradients and quadrupole couplings", "method": {"name": "r²SCAN+U (U = 2.5 eV on Fe)", "program": "dft", "known_error": "In our tests on 74 crystals, none a known magnet or with a U, 83 quadrupole couplings lay typically 10% from the measured ones, but small ones can be far off, and in four salts with nearly degenerate d orbitals Fe's Mössbauer splittings were mostly 1.6 to 3 times too large."}, "notes": ["The gradients are for atoms at rest. Vzz is the tensor's principal value of largest size.", "The gradients are those of the magnetic state, whose order, uneven filling of the orbitals or slight distortion can give a site a gradient or an asymmetry that the structure's symmetry forbids. Where it makes a site's atoms differ, the largest is given.", "The remaining notes are on the crystal's structure and ground state.", "In our tests on five chlorides and bromides, the gap in r²SCAN with a U was up to 1.5 eV too narrow. We have tested no fluoride, whose gap may be several eV too narrow.", "r²SCAN+U can choose the wrong magnetic order, or give one to a crystal that really has none."], "caution": "The crystal's structure or ground state is in some doubt; see the notes after the results.", "values": {"sites": {"Rb": {"Vzz_1e21_V_per_m2": 0.0}, "K": {"Vzz_1e21_V_per_m2": 0.0}, "Fe": {"Vzz_1e21_V_per_m2": 0.0}, "F": {"Vzz_1e21_V_per_m2": 5.1, "asymmetry": 0.0, "Vzz_axis": "along ⟨100⟩ (towards a neighbouring Fe)"}}}, "structure": {"cell": {"a": 8.872}, "sites": [["Rb", "8c", 0.25, 0.25, 0.25], ["K", "4a", 0, 0, 0], ["Fe", "4b", 0.5, 0.5, 0.5], ["F", "24e", 0.2814, 0, 0]], "relaxed_in": "r²SCAN+U (U = 2.5 eV on Fe)", "starting_structure": "a measured one from the Crystallography Open Database"}, "ground_state": {"method": "r²SCAN+U", "program": "dft", "energy_above_hull_meV_per_atom": 0, "magnetic_order": "ferromagnetic", "kind_of_order_is_decided_in_this_method": false}, "notes_on_the_results": {"notes": ["Among the atoms of F, Vzz lies along 3 different directions.", "By Löwdin's projections, F's p orbital along the axis of Vzz holds 1.87 electrons, and the two across it 1.95 each on average. These counts move charge from anions to cations, so they compare only between sites with like neighbours, and to about 0.03 electron. In our tests an imbalance of under 0.2 electron followed the gradient poorly.", "The remaining notes are on the crystal's structure and ground state.", "The magnetic order is undecided, since the lowest states are too close to rank with confidence.", "The gap depends on the order: in r²SCAN+U and on the same k-points, another state, with opposed spins and no net moment, has a gap that is 0.12 eV wider."]}, "run_times": {"this_property": ["r²SCAN+U single point with electric field gradients (10 atoms, 6×6×6 k-mesh, spin-polarised): 18 s on 4 vCPUs (AMD EPYC).", "r²SCAN+U single point (10 atoms, 6×6×6 k-mesh, spin-polarised): 18 s on 4 vCPUs (AMD EPYC).", "Together these used 2.4 vCPU-minutes."]}}